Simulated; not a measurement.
{"formula": "HfCrAl", "space_group": "Imma", "property": "orbital make-up of the electronic states", "method": {"name": "r²SCAN, with Löwdin's projections of the states", "program": "our DFT code", "known_error": "In our tests on 61 crystals, our DFT code and VASP agreed within 0.05 eV on a centre and 1 point on a share nine times in ten, but another choice of orbitals often changes a share by 10 to 60% of itself, and typically moves a centre by 0.1 eV, or by 0.3 for an early metal's d and 0.7 for a metal's p."}, "notes": ["Our DFT code projects the states on free atoms' orbitals, made orthogonal by Löwdin's method, and our own script averages over energy, so counts and shares are approximate.", "A shell's centre is the mean energy of the middle 80% of its filled states, over all its element's atoms, and its marks are the means around their 10% and 90% points. Its count includes its share of the bonds, so a formally empty shell has one too.", "Energies are from the Fermi level, and states are counted down to −17 eV. A shell may have gaps between its marks, so its centre is a mean and needn't be a level. Weight in a distant band can pull a mark far out, and the centre too.", "Densities of states are of both spins, and are converged to about 5%, except beside narrow peaks and in dips. Those at the Fermi level are averaged over about 0.1 eV, so beside a steep edge they take in its tail.", "The rest of the states lies in shells that aren't named, such as most elements' outer s, or in no orbital, as between the atoms. Most metals' empty p shells aren't projected on, so their neighbours' counts and shares take in part of that weight.", "These states are calculated without spin–orbit coupling, which would split Hf 5d.", "The remaining notes are on the crystal's structure and ground state.", "r²SCAN puts the magnetic metals Cr, Fe and Co too low in energy beside many of their compounds, so one that has been made can seem unstable, most of all where that element is among its competing phases.", "r²SCAN can give a metal moments that are too large, or that the real one lacks, and can choose the wrong order.", "r²SCAN's large moments on Cr made several metals' volumes over 5% too large in our tests."], "caution": "The crystal's structure or ground state is in some doubt; see the notes after the results.", "structure": {"cell": {"a": 5.187, "b": 5.304, "c": 7.4}, "sites": [["Hf", "4e", 0, 0.25, 0.6215], ["Cr", "4c", 0.25, 0.25, 0.25], ["Al", "4a", 0, 0, 0]], "relaxed_in": "r²SCAN", "starting_structure": "a calculated one from the Alexandria database"}, "values": {"filled_shells": {"Hf 5d": {"electrons_per_atom": 3.0, "centre_eV": -1.7, "lower_mark_eV": -4.6, "upper_mark_eV": -0.2}, "Cr 3d": {"electrons_per_atom": 5.0, "centre_eV": -2.03, "lower_mark_eV": -3.5, "upper_mark_eV": -0.7}, "Al 3p": {"electrons_per_atom": 2.5, "centre_eV": -2.97, "lower_mark_eV": -6.1, "upper_mark_eV": -0.8}}, "states_at_the_fermi_level_per_eV_per_atom": 0.85, "mean_states_per_eV_per_atom_in_ranges_from_the_fermi_level": {"−1.5 to 0 eV": 0.85, "−0.3 to 0 eV": 0.88, "0 to 0.3 eV": 0.67, "0 to 1.5 eV": 0.68}, "shares_at_the_fermi_level_percent": {"Hf 5d": 51, "Cr 3d": 26, "Al 3p": 10, "the rest": 12}, "states_at_the_fermi_level_per_eV_per_atom_of_its_element": {"Hf 5d": 1.31, "Cr 3d": 0.67, "Al 3p": 0.26}}, "ground_state": {"method": "r²SCAN", "program": "our DFT code", "energy_above_hull_meV_per_atom": 47, "magnetic_order": "antiferromagnetic"}, "notes_on_the_results": {"notes": ["Within 1.5 eV of the Fermi level the density of states, per eV and atom and averaged over about 0.1 eV, is highest (1.15) at −1.45 eV. Within 1.5 eV of the Fermi level it is lowest (0.55) at the upper end of that range.", "The remaining notes are on the crystal's structure and ground state.", "In its magnetic order, a distortion strains the crystal by up to 0.6% and shifts atoms by up to 0.01 Å, which is averaged out in the structure that is given."]}, "run_times": {"this_property": ["Our DFT code, r²SCAN single point with density of states (12 atoms, 256 k-points, 1,800-point k-mesh for the density of states, spin-polarised): 48 s on 16 vCPUs (AMD EPYC)."]}}